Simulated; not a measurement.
{"formula": "C5H9Cl4FeN2", "space_group": "P2_1", "property": "effective masses", "method": {"name": "r²SCAN+rVV10 without spin–orbit coupling or phonons, as the bare bands' conductivity masses, averaged over each edge's carriers at 300 K", "program": "The DFT code and BoltzTraP2 26.3.1"}, "notes": ["A carrier's mass is the harmonic mean over directions.", "The distance to the next band is the least at one k-point, among the states within 0.1 eV of the edge.", "The moments are held in their order, which a real crystal may have lost at 300 K. Another order, even of nearly the same energy, can halve or double a heavy mass.", "Values are capped at 50 mₑ. A heavier mass is only rough, and the interpolation's noise can make it far too light.", "Coordinates of k are in the reciprocal axes of the conventional cell.", "The remaining notes are on the crystal's structure and ground state.", "Without a U, the gap in r²SCAN+rVV10 of a compound with moments on an open d shell can be several times too narrow.", "r²SCAN+rVV10 can choose the wrong magnetic order, or give one to a crystal that really has none."], "caution": "Some of these results are doubtful; see the notes after them.", "values": {"electron_mass_mₑ": "over 50", "electron_masses_by_direction_mₑ": {"at 2° from the normal to the bc plane": 24, "at 2° from c": "over 50", "along b": "over 50"}, "electron_density_of_states_mass_mₑ": 17, "effective_density_of_conduction_states_at_300_K_per_cm3": 1.8e+21, "conduction_bottom_at": "zone-boundary point k = (0.5, 0, −0.5)", "distance_to_the_next_conduction_band_of_its_spin_eV": 0.01, "hole_mass_mₑ": 8.5, "hole_masses_by_direction_mₑ": {"along b": 3.2, "at 3° from a": 32, "at 3° from the normal to the ab plane": "over 50"}, "hole_density_of_states_mass_mₑ": 9.5, "effective_density_of_valence_states_at_300_K_per_cm3": 7.4e+20, "valence_top_at": "zone-boundary point k = (0.5, 0, 0)", "distance_to_the_next_valence_band_of_its_spin_eV": 0.01}, "structure": {"cell": {"a": 6.169, "b": 13.748, "c": 6.452, "beta": 90.01}, "sites": [["N", "2a", 0.0994, 0, 0.1212], ["N", "2a", 0.0636, 0.3975, 0.0793], ["H", "2a", -0.1652, 0.5188, 0.5629], ["H", "2a", 0.0139, 0.1136, 0.3185], ["H", "2a", 0.1823, 0.8852, 0.6864], ["H", "2a", 0.2696, 0.3529, 0.3179], ["H", "2a", 0.1592, 0.2578, 0.1618], ["H", "2a", 0.2971, 0.1008, 0.2673], ["H", "2a", 0.2154, 0.4448, 0.797], ["H", "2a", 0.388, 0.0197, 0.9412], ["H", "2a", 0.3676, 0.3329, 0.0616], ["Fe", "2a", 0.2526, 0.6926, 0.2473], ["C", "2a", 0.1463, 0.0625, 0.2976], ["C", "2a", 0.1321, 0.9186, 0.8297], ["C", "2a", 0.0803, 0.4473, 0.9029], ["C", "2a", 0.2344, -0.0167, 0.956], ["C", "2a", 0.2257, 0.331, 0.1613], ["Cl", "2a", 0.0982, 0.2079, 0.7137], ["Cl", "2a", 0.3278, 0.6771, 0.9148], ["Cl", "2a", 0.4058, 0.8269, 0.3644], ["Cl", "2a", 0.3584, 0.5589, 0.4062]], "relaxed_in": "r²SCAN+rVV10", "starting_structure": "a measured one from the Crystallography Open Database"}, "ground_state": {"method": "r²SCAN+rVV10", "program": "dft", "energy_above_hull_meV_per_atom": 176, "magnetic_order": "antiferromagnetic"}, "notes_on_the_results": {"notes": ["Electrons, whose edge lies at the zone-boundary point k = (0.5, 0, −0.5): 24.0 mₑ at 2° from the normal to the bc plane, 58 at 2° from c and over 100000 along b, with a harmonic mean of 51. Their density-of-states mass, with all bands and valleys, is 17.5 mₑ. At the edge's own wavevector, the next band of its spin lies 0.02 eV higher. Among the states within 0.1 eV of the edge, that vertical distance falls to about 0.01 eV.", "Holes, whose edge lies at the zone-boundary point k = (0.5, 0, 0): 3.22 mₑ along b, 31.6 at 3° from a and 83 at 3° from the normal to the ab plane, with a harmonic mean of 8.48. Their density-of-states mass, with all bands and valleys, is 9.51 mₑ. At the edge's own wavevector, the next band of its spin lies 0.18 eV lower. Among the states within 0.1 eV of the edge, that vertical distance falls to about 0.01 eV.", "The remaining notes are on the crystal's structure and ground state.", "The crystal's relaxation moved far from the starting structure.", "Its volume ends 9% smaller than in the measured structure from which it began. The calculation leaves out thermal and zero-point expansion."], "on_the_method": {"known_error": "We have no test on magnets or on crystals of molecules or on bands as narrow as its electrons' and holes', whose masses depend strongly on the functional, and whose real carriers often hop as small polarons."}}, "run_times": {"this_property": ["r²SCAN+rVV10 single point with band energies, 5 runs (42 atoms, 72 k-points, spin-polarised): from 2.6 min (bands at 51 k-points) to 6.8 min (bands at 305 k-points) on 16 vCPUs (Intel Xeon), summing to 23 min.", "BoltzTraP2, band interpolation and Boltzmann transport (42 atoms, 20 bands, 411 irreducible k-points): 10 s on 4 vCPUs (AMD EPYC).", "Together these used 6.2 vCPU-hours."]}}